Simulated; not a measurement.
{"formula": "Ba2OSe", "space_group": "Pmn2_1", "property": "point defect", "of": {"defect": "O vacancy"}, "method": {"name": "DD-RSH-CAM supercell at one k-point, with the atoms held where r²SCAN+rVV10 left them after a search in PBEsol, and corrected for its size", "program": "VASP 6.6.1, with our DFT code for the band gap and the permittivities, and pydefect 0.10.1 for the correction", "known_error": "Seven anion vacancies' levels were 0.2 eV from measured ones on average."}, "notes": ["Charges from +2 to 0 were calculated, in a supercell of 48 atoms whose images lie 10.7 Å apart. There, at one mean-value k-point, away from Γ, VASP relaxed seven defect structures with PBEsol, and then, with r²SCAN+rVV10, the best at each charge that the defect held. A relaxation stops, often at its first step in the second functional, once it is predicted to gain under 4 meV more in the first or 8 meV in the second, and that gain is counted. One that runs out of steps may have up to 50 meV left. The size correction (after Kumagai and Oba) uses a static permittivity of 13 to 22 by axis.", "Only the nearest neighbours are listed, so longer bonds may be left out.", "In our tests on nine oxides of Zn, Cd or main-group metals, DD-RSH-CAM's gap was always wider than the measured one, by 0.7 eV on average. So this gap may be too wide, and levels may lie nearer one edge or both than is given.", "The remaining notes are on the crystal's structure and ground state.", "The gap in r²SCAN+rVV10 is typically 20 to 30% too narrow, by our tests."], "caution": "Some of these results are doubtful; see the notes after them.", "values": {"host_band_gap_eV": 3.63, "stable_charges": [2, 1, 0], "further_charges_may_be_stable": true, "transition_levels": [{"charges": "+2/+1", "above_valence_band_eV": 1.77, "below_conduction_band_eV": 1.86}, {"charges": "+1/0", "above_valence_band_eV": 2.87, "below_conduction_band_eV": 0.76}]}, "structure": {"cell": {"a": 4.107, "b": 8.483, "c": 6.553}, "sites": [["Ba", "2a", 0, 0.07, 0], ["Ba", "2a", 0, 0.6508, 0.0856], ["O", "2a", 0, 0.1251, 0.6207], ["Se", "2a", 0, 0.6479, 0.5933]], "relaxed_in": "r²SCAN+rVV10", "starting_structure": "a calculated one from the Open Quantum Materials Database"}, "ground_state": {"method": "r²SCAN+rVV10", "program": "our DFT code", "energy_above_hull_meV_per_atom": 104, "magnetic_order": "none"}, "notes_on_the_results": {"notes": ["VASP then ran DD-RSH-CAM on three of the defect's structures and on the perfect cell, with the atoms held. Those are the states that were stable in r²SCAN or might become so, and the hybrid hasn't tested any other charge. The valence-band top is the perfect cell's highest level, moved by r²SCAN's step from its k-point to the true top, and the gap of 3.6 eV is DD-RSH-CAM's by our DFT code. DD-RSH-CAM's share of exact exchange falls from 100% at short range to 22% at long range, which is the inverse of the crystal's electronic permittivity, and is half way between at 0.4 Å.", "As the Fermi level rises through the gap, the defect's charge goes from +2 to +1, then 0. (+2/+1) lies 1.77 eV above the valence-band top and 1.86 eV below the conduction-band bottom. (+1/0) lies 2.87 eV above the valence-band top and 0.76 eV below the conduction-band bottom. No negative state was found to be stable in the gap.", "Counting from the valence-band top, the study from r²SCAN+rVV10's energies, in HSE06's gap of 2.9 eV, has (+2/+1) at 1.24 eV; (+1/0) at 2.41 eV. That puts (+2/+1) 1.66 eV and (+1/0) 0.49 eV below HSE06's conduction-band bottom.", "At a charge of +2, one Ba atom nearby moves 1.0 Å away from the site, and then has 3 O at 2.74 Å and 2 Se at 3.15 Å. At a charge of +1, with one unpaired electron and 78% of the atoms' spin on five Ba, its 5 nearest Ba (at first 2.53 to 2.81 Å away) move about 0.2 Å outwards. At a charge of 0, its 5 nearest Ba (at first 2.53 to 2.81 Å away) move about 0.15 Å outwards.", "No run was made at a negative charge, since the search stops where PBEsol shows no level of the defect's own for more electrons, so such a state isn't ruled out.", "The remaining notes are on the crystal's structure and ground state.", "Another structure of this formula, one built by analogy with a form of Ba₂OTe, in space group P4/nmm, lies 75 meV per atom below the crystal."]}, "run_times": {"this_property": ["Our DFT code, r²SCAN DFPT permittivity and Born charges with their ground state (8 atoms, 72 k-points, further k-points of its own for the field's response): 21 s on 16 vCPUs (Intel Xeon).", "Our DFT code, RPA@r²SCAN dielectric matrix at one q-point with its ground state (8 atoms, 2 k-points, 952 empty bands, 150 eV screening cutoff): 12 s on 16 vCPUs (Intel Xeon).", "Our DFT code, DD-RSH-CAM single point (8 atoms, 54 k-points): 36 s on 16 vCPUs (Intel Xeon).", "Our DFT code, DD-RSH-CAM's screened stand-in single point with band energies (8 atoms, 54 k-points, bands at 4 k-points): 2.4 min on 16 vCPUs (Intel Xeon).", "Our DFT code, r²SCAN single point, 2 runs (8 atoms): 15 s (54 k-points) and 27 s (168 k-points) on 4 vCPUs (Intel Xeon).", "Our DFT code, r²SCAN single point with band energies, 3 runs (8 atoms): from 15 s (54 k-points, bands at 4 k-points) to 45 s (54 k-points, bands at 84 k-points) on 4 vCPUs (Intel Xeon), summing to 77 s.", "Our DFT code, HSE06 single point with band energies (8 atoms, 54 k-points, bands at 4 k-points): 80 s on 16 vCPUs (Intel Xeon).", "Our DFT code, r²SCAN DFPT Γ-point phonons, permittivity and Born charges with their ground state (8 atoms, 72 k-points, further k-points of its own for the field's response): 55 s on 16 vCPUs (Intel Xeon).", "pydefect, finite-size charge corrections, 8 runs: 2 s each on 4 vCPUs, summing to 16 s.", "Its runs, timed or not, include those on the perfect crystal, and the semilocal search for the defect's structures."]}}